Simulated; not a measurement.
{"formula": "Ba6Ag5Zn", "space_group": "Cmmm", "property": "Bader charges", "method": {"name": "r²SCAN, with Bader's analysis of the density", "program": "our DFT code", "known_error": "In our tests on over 100 crystals, our DFT code's and VASP's mean charges of an element differed by 0.01 e in the median, and by about 0.3 e at most, in perchlorates, where our DFT code's match a calculation with all the electrons."}, "notes": ["Sites are numbered by element in the order of the structure's list, and are given only where an element's atoms differ by 0.05 e or more.", "A Bader charge is not an oxidation state: in a salt it's usually smaller, and in an alloy it also counts how the atoms share the space.", "Our own script averages the atoms' charges, and gives any maximum of the density on a bond between two like atoms of a non-metal or metalloid to those atoms.", "Electrons between the atoms, as in an electride, count as an atom's unless the density has a maximum there."], "structure": {"cell": {"a": 5.779, "b": 17.321, "c": 8.162}, "sites": [["Ba", "4k", 0, 0, 0.2522], ["Ba", "8n", 0, 0.3341, 0.2521], ["Ag", "2b", 0.5, 0, 0], ["Ag", "4i", 0, 0.1681, 0], ["Ag", "4j", 0, 0.1644, 0.5], ["Zn", "2c", 0.5, 0, 0.5]], "relaxed_in": "r²SCAN", "starting_structure": "a calculated one from the Alexandria database"}, "values": {"mean_charges_e": {"Ba": 1.12, "Ag": -1.13, "Zn": -1.07}, "charges_of_unlike_sites_e": {"Ag1": -1.15, "Ag2": -1.1, "Ag3": -1.15}, "mean_basin_volumes_Å3": {"Ba": 30.4, "Ag": 38.0, "Zn": 35.9}}, "ground_state": {"method": "r²SCAN", "program": "our DFT code", "energy_above_hull_meV_per_atom": 42, "magnetic_order": "none"}, "run_times": {"this_property": ["Our DFT code, r²SCAN single point with Bader charges (12 atoms, 216 k-points): 15 s on 16 vCPUs (AMD EPYC)."]}}